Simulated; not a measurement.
{"formula": "MnFe2PtN", "space_group": "P4/mmm", "property": "core-level shift in X-ray photoemission", "of": {"line": "Mn 2p", "reference": "ferromagnetic MnP, in space group 62"}, "method": {"name": "r²SCAN without spin–orbit coupling, with a core electron lifted to the Fermi level on one atom in a supercell of 40 atoms, and the valence electrons relaxed (ΔSCF). Our own script subtracts the reference crystal's result", "program": "VASP 6.6.1", "known_error": "Our only tests on magnets were ten lines of Fe, Co, Ni, NiO, Co₃Sn₂S₂, CuBi₂O₄ and VN (to which r²SCAN gives moments), of which divalent Cu's lay 1.5 eV below the measured one, and the others from 0.7 below to 0.4 above, while in ionic oxides without moments most lines were about 1 eV too high."}, "notes": ["A positive shift is a higher binding energy than the reference's. The initial-state part is from the level's depth in the ground state, and the screening part is positive where the hole is screened less well than in the reference. Satellites, vibrations and surfaces are left out.", "The level's depth is from the crystal's own cell, and the screening part from two runs of the supercell with the same settings, with the hole and without. There the hole's atom is a species of its own, and the others may have softer PAW files.", "The reference was calculated at its measured structure.", "The remaining notes are on the crystal's structure and ground state.", "r²SCAN can give a metal moments that are too large, or that the real one lacks, and can choose the wrong order."], "structure": {"cell": {"a": 3.845, "c": 3.991}, "sites": [["Mn", "1a", 0, 0, 0], ["Fe", "2e", 0, 0.5, 0.5], ["Pt", "1c", 0.5, 0.5, 0], ["N", "1b", 0, 0, 0.5]], "relaxed_in": "r²SCAN", "starting_structure": "a calculated one from the Alexandria database"}, "values": {"binding_energy_from_the_fermi_level_eV": 638.87, "binding_energy_shift_eV": 0.17, "initial_state_part_eV": -0.45, "screening_part_eV": 0.63, "counted_from": "the Fermi level", "reference_counted_from": "the Fermi level"}, "ground_state": {"method": "r²SCAN", "program": "our DFT code", "energy_above_hull_meV_per_atom": 42, "magnetic_order": "ferromagnetic"}, "notes_on_the_results": {"notes": ["The spins were started in the crystal's ferromagnetic order. The calculated moment on Mn, if it is real, would split the line into a multiplet. That is left out, since the level is averaged over both spins, so a spectrum's tallest peak may lie elsewhere. The hole changes its atom's valence moment from 3.2 to 2.8 μB. A real line then has satellites, and this is the energy of its best screened part.", "In the reference, the hole changes its atom's moment from 1.9 to 0.3 μB, which is part of the screening there."]}, "run_times": {"this_property": ["VASP, r²SCAN ground state with its core levels, 2 runs (spin-polarised): 2.6 min (5 atoms, 1,458 k-points) and 4.5 min (8 atoms, 896 k-points) on 16 vCPUs (Intel Xeon).", "VASP, r²SCAN ΔSCF core-level binding energy from a ground state and a core-hole run, 2 runs (spin-polarised): 39 min (32 atoms, 4×4×4 k-mesh) and 44 min (40 atoms, 45 k-points) on 16 vCPUs.", "Together these used 24 vCPU-hours.", "Its runs, timed or not, include those on its reference."]}}